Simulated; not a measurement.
{"formula": "Sr3Ir4Si4", "space_group": "Immm", "property": "orbital make-up of the electronic states", "method": {"name": "r²SCAN, with Löwdin's projections of the states", "program": "our DFT code", "known_error": "In our tests on 61 crystals, our DFT code and VASP agreed within 0.05 eV on a centre and 1 point on a share nine times in ten, but another choice of orbitals often changes a share by 10 to 60% of itself, and typically moves a centre by 0.1 eV, or by 0.3 for an early metal's d and 0.7 for a metal's p."}, "notes": ["Our DFT code projects the states on free atoms' orbitals, made orthogonal by Löwdin's method, and our own script averages over energy, so counts and shares are approximate.", "A shell's centre is the mean energy of the middle 80% of its filled states, over all its element's atoms, and its marks are the means around their 10% and 90% points. Its count includes its share of the bonds, so a formally empty shell has one too.", "Energies are from the Fermi level, and states are counted down to −12 eV, or −17 for Si 3p. A shell may have gaps between its marks, so its centre is a mean and needn't be a level. Weight in a distant band can pull a mark far out, and the centre too.", "Densities of states are of both spins, and are converged to about 5%, except beside narrow peaks and in dips. Those at the Fermi level are averaged over about 0.1 eV, so beside a steep edge they take in its tail.", "The rest of the states lies in shells that aren't named, such as most elements' outer s, or in no orbital, as between the atoms. Most metals' empty p shells aren't projected on, so their neighbours' counts and shares take in part of that weight.", "The empty d shell of Sr is projected on for the shares, and not for the counts.", "The d shell of Sr is wide enough to take in part of the neighbours' states, so its weight at the Fermi level can be too high.", "These states are calculated without spin–orbit coupling, which would split Ir 5d."], "values": {"filled_shells": {"Ir 5d": {"electrons_per_atom": 8.3, "centre_eV": -2.87, "lower_mark_eV": -5.2, "upper_mark_eV": -1.3}, "Si 3p": {"electrons_per_atom": 3.0, "centre_eV": -3.51, "lower_mark_eV": -5.9, "upper_mark_eV": -0.6}}, "states_at_the_fermi_level_per_eV_per_atom": 0.33, "mean_states_per_eV_per_atom_in_ranges_from_the_fermi_level": {"−1.5 to 0 eV": 0.48, "−0.3 to 0 eV": 0.45, "0 to 0.3 eV": 0.3, "0 to 1.5 eV": 0.45}, "shares_at_the_fermi_level_percent": {"Ir 5d": 34, "Si 3p": 33, "Sr 4d": 19, "the rest": 14}, "states_at_the_fermi_level_per_eV_per_atom_of_its_element": {"Sr 4d": 0.22, "Ir 5d": 0.31, "Si 3p": 0.3}}, "structure": {"cell": {"a": 4.02, "b": 4.41, "c": 24.606}, "sites": [["Sr", "2a", 0, 0, 0], ["Sr", "4j", 0.5, 0, 0.1441], ["Ir", "4i", 0, 0, 0.2492], ["Ir", "4j", 0.5, 0, 0.3992], ["Si", "4i", 0, 0, 0.4506], ["Si", "4j", 0.5, 0, 0.2999]], "relaxed_in": "r²SCAN", "starting_structure": "a calculated one from the Alexandria database"}, "ground_state": {"method": "r²SCAN", "program": "our DFT code", "energy_above_hull_meV_per_atom": 82, "magnetic_order": "none"}, "notes_on_the_results": {"notes": ["Within 1.5 eV of the Fermi level the density of states, per eV and atom and averaged over about 0.1 eV, is highest (0.85) at the lower end of that range. Within 1.5 eV of the Fermi level it is lowest (0.29) at +0.10 eV.", "The remaining notes are on the crystal's structure and ground state.", "Another structure of this formula, one built by analogy with a form of Ca₃Ir₄Si₄, in space group I-43m, lies 69 meV per atom below the crystal."]}, "run_times": {"this_property": ["Our DFT code, r²SCAN single point with density of states, 2 runs (11 atoms, 9×9×9 k-mesh, 17×17×17 k-mesh for the density of states): 35 s to 2.1 min each on 16 vCPUs.", "Of these, the runs added for the analysis of the shells (methods run: r²SCAN) used 9.3 vCPU-minutes.", "Of these, the runs added for the analysis of the Fermi level (methods run: r²SCAN) used 34 vCPU-minutes.", "A calculation may also rest on runs that weren't added for it."]}}